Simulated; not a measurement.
{"formula": "NiPt", "space_group": "P4/mmm", "property": "vacancy", "of": {"defect": "Ni vacancy", "charge": 0}, "method": {"name": "r²SCAN supercell, relaxed in a fixed cell", "program": "dft", "known_error": "In 25 pure metals the vacancy's energy was 0.3 eV from the measured one on average and up to 1.1 eV off; no alloy or metallic compound was checked, and of magnetic compounds only two oxides, whose O vacancies were 0.3 and 0.9 eV too high."}, "notes": ["It is in a ferromagnetic supercell of 64 atoms that repeats every 10.5 Å.", "In the compound the chemical potential of Ni is at most its element's, and wherever it is lower, the vacancy costs less by as much.", "The values leave out spin–orbit coupling.", "The remaining notes are on the crystal's structure and ground state.", "r²SCAN can give a metal moments that are too large, or that the real one lacks, and can choose the wrong order."], "caution": "The crystal's structure or ground state is in some doubt; see the notes after the results.", "values": {"formation_energy_with_its_atom_put_in_its_element_eV": 1.06, "the_same_with_no_atom_moved_eV": 1.1, "element_as": "ferromagnetic fcc Ni (space group Fm-3m)", "change_of_net_moment_muB": -0.6}, "structure": {"cell": {"a": 2.71, "c": 3.572}, "sites": [["Ni", "1a", 0, 0, 0], ["Pt", "1d", 0.5, 0.5, 0.5]], "relaxed_in": "r²SCAN", "starting_structure": "a calculated one from the Materials Project"}, "ground_state": {"method": "r²SCAN", "program": "dft", "energy_above_hull_meV_per_atom": 0, "magnetic_order": "ferromagnetic"}, "notes_on_the_results": {"notes": ["Relaxing moves the nearest atoms: 8 Pt by 0.02 Å inwards on average; 4 Ni by 0.02 Å inwards on average.", "A learned potential (PET-OMat) gave DFT its first guess, and found no other low minimum by pushing the atoms around this vacancy.", "The remaining notes are on the crystal's structure and ground state.", "Learned potentials relaxed some other structures of this formula and put them higher, and DFT didn't calculate them, so one may still be lower."]}, "run_times": {"this_property": ["The learned potential PET-OMat, relaxations of a supercell with a vacancy (63 atoms, 1 defect position): 21 s on 16 vCPUs (Intel Xeon).", "r²SCAN relaxation in a fixed cell, 2 runs (3×3×3 k-mesh, spin-polarised, 4 steps): 78 s (63 atoms) and 1.9 min (64 atoms) on 16 vCPUs (AMD EPYC).", "r²SCAN single point, 2 runs (2 atoms, spin-polarised): 7 s (864 k-points) and 10 s (6,144 k-points) on 4 vCPUs (AMD EPYC).", "r²SCAN single point, 2 runs (63 atoms, spin-polarised): 49 s (3×3×3 k-mesh) and 3.8 min (192 k-points) on 16 vCPUs (AMD EPYC).", "Together these used 2.2 vCPU-hours.", "Its runs, timed or not, include those on the perfect crystal, but not any shared ones behind its element's energy."]}}